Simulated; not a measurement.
{"formula": "BaSe2O5", "space_group": "P2_1/c", "property": "band gap under pressure", "method": {"name": "r²SCAN, from cells of slightly less and more volume with the shape and atoms relaxed, at 0 K", "program": "dft", "known_error": "In our tests of r²SCAN on nine mostly stiff crystals without moments, the gap's dE/d ln V was on average 1.0 eV from the measured one and its dE/dP 7 meV per GPa, though a soft crystal's error per GPa can be many times that."}, "notes": ["The remaining notes are on the crystal's structure and ground state.", "The gap in r²SCAN is typically 20 to 30% too narrow, by our tests."], "values": {"gap_slope_with_pressure_meV_per_GPa": -33.1, "gap_slope_with_log_volume_eV": 1.26, "least_direct_gap_slope_with_log_volume_eV": 1.29, "hydrostatic_bulk_modulus_GPa": 38.0}, "structure": {"cell": {"a": 4.577, "b": 11.756, "c": 9.786, "beta": 92.48}, "sites": [["Ba", "4e", 0.2434, 0.1692, 0.4619], ["Se", "4e", 0.1852, 0.6053, 0.7436], ["Se", "4e", 0.2688, 0.5808, 0.355], ["O", "4e", 0.1169, 0.0358, 0.1578], ["O", "4e", 0.1554, 0.1566, 0.7584], ["O", "4e", 0.2335, 0.6913, 0.4598], ["O", "4e", 0.2404, 0.5585, 0.9043], ["O", "4e", 0.2887, 0.6388, 0.2001]], "relaxed_in": "r²SCAN", "starting_structure": "a calculated one from the Materials Project"}, "ground_state": {"method": "r²SCAN", "program": "dft", "energy_above_hull_meV_per_atom": 0, "band_gap_eV": 3.94, "magnetic_order": "none"}, "notes_on_the_results": {"notes": ["With 2% less and more volume (steps of 0.02 in ln V), and the shape and atoms relaxed, the pressure changes by +0.81 and −0.71 GPa, which is a bulk modulus of 38.0 GPa. Each 1% of volume changes a by 0.25%, b by 0.44% and c by 0.31%, and the angles too.", "The r²SCAN gap changes by −25 meV when squeezed and by +25 meV when stretched, so dE/d ln V is 1.26 eV and dE/dP is −33.1 meV per GPa.", "The least direct gap changes by −26 meV when squeezed and by +26 meV when stretched, so its dE/d ln V is 1.29 eV and its dE/dP is −33.8 meV per GPa."]}, "run_times": {"this_property": ["r²SCAN relaxation in a fixed cell, 7 runs (32 atoms, 72 k-points): from 44 s (4 steps) to 2.2 min (10 steps) on 16 vCPUs (AMD EPYC), summing to 8.6 min.", "r²SCAN single point with band energies, 3 runs (32 atoms, 20 k-points, bands at 31 k-points): 17 s each on 16 vCPUs (AMD EPYC), summing to 51 s.", "Together these used 2.5 vCPU-hours."]}}